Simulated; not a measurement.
{"formula": "RuSe2", "space_group": "Pa-3", "property": "point defect", "of": {"defect": "I on Se's site"}, "method": {"name": "HSE06 supercell at one k-point, with the atoms held where r²SCAN left them after a search in PBEsol, and corrected for its size", "program": "VASP 6.6.1, with our DFT code for the band gap and the permittivities, and pydefect 0.10.1 for the correction"}, "notes": ["Charges from +1 to −1 were calculated, in a supercell of 48 atoms whose images lie 10.3 Å apart. There, at one mean-value k-point, away from Γ, VASP relaxed ten defect structures with PBEsol, and then, with r²SCAN, the best at each charge that the defect held. A relaxation stops, often at its first step in the second functional, once it is predicted to gain under 4 meV more in the first or 8 meV in the second, and that gain is counted. One that runs out of steps may have up to 50 meV left. The size correction (after Kumagai and Oba) uses a static permittivity of 21.", "Only the nearest neighbours are listed, so longer bonds may be left out.", "A shallow level's depth isn't the hybrid's own, since the model takes its mass and permittivity from the study in r²SCAN."], "caution": "Some of these results are doubtful; see the notes after them.", "values": {"host_band_gap_eV": 1.26, "stable_charges": [1, 0], "transition_levels": [{"charges": "+1/0", "above_valence_band_eV": 1.25, "below_conduction_band_eV": 0.01, "kind": "shallow donor"}]}, "structure": {"cell": {"a": 5.971}, "sites": [["Ru", "4a", 0, 0, 0], ["Se", "8c", 0.3803, 0.3803, 0.3803]], "relaxed_in": "r²SCAN", "starting_structure": "a measured one from the Crystallography Open Database"}, "ground_state": {"method": "r²SCAN", "program": "our DFT code", "energy_above_hull_meV_per_atom": 0, "magnetic_order": "none"}, "notes_on_the_results": {"notes": ["VASP then ran HSE06 on two of the defect's structures and on the perfect cell, with the atoms held. Those are the states that were stable in r²SCAN or might become so, and the hybrid hasn't tested any other charge. The valence-band top is the perfect cell's highest level, moved by r²SCAN's step from its k-point to the true top, and the gap of 1.3 eV is HSE06's by our DFT code.", "As the Fermi level rises through the gap, the defect's charge goes from +1 to 0. (+1/0) is shallow: no deeper state of its electron was found, and a hydrogen-like model with a calculated band mass of 0.33 free-electron masses binds it by roughly 0.01 eV. No negative state was found to be stable in the gap.", "Counting from the valence-band top, the study from r²SCAN's energies, in the same gap, has (+1/0) shallow, about 0.01 eV from the conduction-band bottom by a hydrogen-like model.", "At a charge of +1, it has 3 Ru at 2.55 Å and 1 Se at 2.65 Å, where Se had 1 Se at 2.48 Å and 3 Ru at 2.49 Å.", "This method can miss carriers that trap themselves on low-spin Co in its oxides, so it may miss one on Ru here, and a shallow level may in truth be deep. At a charge of −1 the extra electrons spread widely from each of the search's usual starting structures that settled in PBEsol, whose conduction band lies too low. So four distorted starting structures were relaxed again at a k-point where that band lies 0.65 eV higher. None gave a settled structure with those electrons localised in the gap. A DX centre isn't ruled out.", "The remaining notes are on the crystal's structure and ground state.", "At its size, the gap in r²SCAN is typically 20 to 40% too narrow, by our tests, and can be under half the real one."], "on_the_method": {"known_error": "Twenty donors' levels were 0.13 eV from measured ones on average, but the eight deeper than 0.1 eV were 0.3 off and the worst 1.2."}}, "run_times": {"this_property": ["Our DFT code, r²SCAN single point (12 atoms, 54 k-points): 4 s on 4 vCPUs (AMD EPYC).", "Our DFT code, HSE06 single point (12 atoms, 5×5×5 k-mesh): 40 s on 16 vCPUs (Intel Xeon).", "Our DFT code, r²SCAN single point with band energies (12 atoms, 5×5×5 k-mesh, bands at 4 k-points): 4 s on 4 vCPUs (AMD EPYC).", "Our DFT code, r²SCAN DFPT Γ-point phonons, permittivity and Born charges with their ground state (12 atoms, 108 k-points, further k-points of its own for the field's response): 57 s on 16 vCPUs (AMD EPYC).", "pydefect, finite-size charge corrections, 10 runs: 1 to 2 s each on 4 vCPUs (AMD EPYC), summing to 11 s.", "Its runs, timed or not, include those on the perfect crystal, and the semilocal search for the defect's structures."]}}